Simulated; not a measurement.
{"formula": "MnTi2GeO6", "space_group": "R3", "property": "lattice thermal conductivity", "of": {"temperature_K": 600}, "method": {"name": "the phonons' Boltzmann equation with three-phonon, four-phonon and isotope scattering but none by spins, and wave-like tunnelling between branches, on forces from r²SCAN+U", "program": "The DFT code, phono3py 4.13 and FourPhonon 1.3, with our own scripts for the force constants", "known_error": "In our tests near 300 K, some in PBEsol, crystals that were too anharmonic for this method or had imaginary modes came out at 0.3 to 4 times the measured value."}, "notes": ["The crystal is taken as perfectly ordered, and any mixing of its elements on one kind of site, as in a solid solution, would usually lower the conductivity, and greatly if their masses differ widely.", "An element's sites are numbered in the order in which the structure lists them.", "Wavevectors q are in the reciprocal axes of the conventional cell.", "The remaining notes are on the crystal's structure and ground state.", "In our tests on oxides, the gap in r²SCAN with a U missed measured ones by 0.5 eV on average, and was about as often too wide as too narrow.", "r²SCAN+U can choose the wrong magnetic order, or give one to a crystal that really has none."], "caution": "Some of these results are doubtful; see the notes after them.", "values": {"conductivity_W_per_m_K": null}, "structure": {"cell": {"a": 5.102, "c": 15.577}, "sites": [["Mn", "3a", 0, 0, 0], ["Ti", "3a", 0, 0, 0.2087], ["Ti", "3a", 0, 0, 0.5208], ["Ge", "3a", 0, 0, 0.7392], ["O", "9b", 0.0104, 0.3666, 0.7883], ["O", "9b", 0.0209, 0.6817, 0.2606]], "relaxed_in": "r²SCAN+U (U = 1.7 eV on Mn and 1.4 eV on Ti)", "starting_structure": "a calculated one, made by putting other elements into a structure from the Materials Project or the Crystallography Open Database and relaxing it with the learned potential PET-OMat"}, "ground_state": {"method": "r²SCAN+U", "program": "dft", "energy_above_hull_meV_per_atom": 142, "magnetic_order": "antiferromagnetic"}, "notes_on_the_results": {"notes": ["The conductivity isn't settled, since at 600 K the calculated widths of its phonons are on average 16.9% of their frequencies, counting none as over 100%, and we trust this perturbation theory only up to 8%. The fitted force constants give no imaginary phonon.", "The solution itself came to 1.58 W/(m K), as a mean over directions. That and the figures below may be far off, and count as no values. In our tests, crystals that were too anharmonic mostly came out at 0.4 to 0.9 times their measured conductivities, but CuI at 4 times. The force constants were fitted to the forces in 70 randomly displaced supercells, with Born charges found by perturbation theory with PBEsol+U, on the crystal as relaxed in that, with a U of 3.9 eV on Mn.", "By direction, the solution came to 1.89 W/(m K) in the plane of a and b, and 0.95 along c.", "The forces are those of the antiferromagnetic state that was calculated, at 0 K. Its spins then have less symmetry than the crystal, so the fit averages the force constants over their domains, and misses the harmonic forces by 1.3%. Heat that the spins carry is left out, and so is their scattering of phonons. That scattering would lower the lattice's part, above all where the spins are disordered. In our test at 300 K, MnF₂, MnO and MnTe, and NiO and Fe₂O₃ with a U, came out at 0.7 to 1.4 times their measured conductivities, but Cr₂O₃ at 3.4 times.", "The heat capacity is 3.32 MJ/(m³ K). In displacements as large as classical thermal motion's, the cubic forces are 22% of the harmonic ones. The strongest bonds set that figure, which says little of a loosely held atom. Over all the modes, most of which carry little heat, the phonons' widths are on average 16.9% of their frequencies. Four-phonon collisions make 26% of the scattering of those that carry the heat.", "Half of the heat is carried by phonons below 72 cm⁻¹, and nine tenths below 350, in a spectrum that reaches 707. Half is carried by free paths of over 1.6 nm, in modes that hold 1.1% of the heat capacity. Half is carried by phonons that are faster than 2.4 km/s, and half by those that live longer than 0.48 ps. These medians follow whichever modes still carry the heat, so more scattering can raise them.", "By frequency, in steps of 50 cm⁻¹ from zero, the shares of the heat are 27, 37, 9, 7, 4, 3, 3, 3, 1 and 1%, with 4% above 500. By branch, counted from the lowest at each wavevector, the first 6 carry 15, 31, 21, 2, 2 and 2%, and the other 24 together 26%.", "These are the 8 modes with the largest shares of the heat on this mesh of 1,089 wavevectors, each with its number of equivalent wavevectors, its frequency, speed and lifetime, and their joint share: branch 2 at q = (1/11, 0, 0), ×6, 27 cm⁻¹, 3.8 km/s, 6.0 ps, 6.5%; branch 3 at q = (1/11, 0, 0), ×6, 50 cm⁻¹, 7.2 km/s, 1.7 ps, 6.4%; branch 2 at q = (0, 1/11, 1/3), ×6, 34 cm⁻¹, 3.6 km/s, 3.0 ps, 2.5%; branch 3 at q = (1/11, 0, 1/3), ×6, 59 cm⁻¹, 6.4 km/s, 0.92 ps, 2.5%; branch 3 at q = (0, 1/11, 1/3), ×6, 54 cm⁻¹, 5.9 km/s, 0.76 ps, 1.8%; branch 1 at q = (1/11, 0, 0), ×6, 15 cm⁻¹, 2.3 km/s, 4.4 ps, 1.8%; branch 2 at q = (1/11, 1/11, 0), ×6, 46 cm⁻¹, 3.7 km/s, 1.9 ps, 1.5%; branch 2 at q = (2/11, −1/11, 1/3), ×6, 45 cm⁻¹, 3.7 km/s, 2.1 ps, 1.5%. The modes nearest Γ also stand for the longer waves that the mesh misses, so their shares, and those of the lowest frequencies, depend on the mesh. The four-phonon rates are sampled at random, so the lifetime and share of a mode that is scattered mostly that way can be far off.", "It would be 12% higher without four-phonon scattering, the same with one isotope of each element, and the same by relaxation times, which treat every collision as resisting the flow. Tunnelling between modes gives 71% of it, or 1.1 W/(m K), which is left out of the shares of the heat above. Our own correction for the longest sound waves, which phono3py's mesh samples poorly, gives 3% of the conductivity. In grains of 100 nm, whose walls scatter every phonon, it is 1.56 W/(m K), or 99% as much. That includes 1.1 W/(m K) of tunnelling, which was calculated again with the walls' scattering added to the modes' widths. Of the heat in those grains, tunnelling aside, half is carried below 80 cm⁻¹ and nine tenths below 361, and the lowest three branches carry 66%. With tunnelling, the conductivity within such a grain is 1.86 W/(m K) along a, 1.86 along b and 0.94 along c. Tunnelling isn't calculated again for the mean values without four-phonon scattering and with one isotope of each element, but is held at 1.1 W/(m K).", "By the fitted force constants, the lowest optical mode at Γ is 145 cm⁻¹, moving the atoms mostly along c, with 68% of its kinetic energy on Mn and 16% on Ge; and the lowest mode of the waves that double the cell, at q = (0, 0, 3/2), is 47 cm⁻¹, moving the atoms mostly perpendicular to c, with 37% of its kinetic energy on O (20% on O1 and 17% on O2), 34% on Ti (18% on Ti1 and 16% on Ti2), 20% on Mn and 10% on Ge. A mode can be low because its atoms are heavy, so these shares needn't show which atom is held most loosely.", "At 600 K its phonons are strongly damped. Heat then also shifts their frequencies, which is left out, and can change the value by a third or more.", "A separate calculation of its harmonic spectrum, by frozen waves, found no imaginary mode at its own wavevectors."]}, "run_times": {"this_property": ["Drawing of randomly displaced supercells: 2 s on 4 vCPUs (AMD EPYC).", "r²SCAN+U single point, 74 runs (spin-polarised): from 13 s (60 atoms, 2×2×2 k-mesh) to 72 s (100 atoms, 12 k-points) on 16 vCPUs (AMD EPYC), summing to 46 min.", "PBEsol+U single point (20 atoms, 48 k-points, spin-polarised): 20 s on 4 vCPUs (AMD EPYC).", "PBEsol+U single point (20 atoms, 192 k-points, spin-polarised): 28 s on 16 vCPUs (AMD EPYC).", "PBEsol+U relaxation (20 atoms, 48 k-points, spin-polarised, 8 steps): 23 s on 16 vCPUs (AMD EPYC).", "PBEsol+U single point with band energies, 3 runs (20 atoms, 192 k-points, spin-polarised): from 23 s (bands at 15 k-points) to 45 s (bands at 144 k-points) on 16 vCPUs (AMD EPYC), summing to 1.8 min.", "PBEsol+U DFPT permittivity and Born charges with their ground state (20 atoms, 80 k-points, further k-points of its own for the field's response, spin-polarised): 56 s on 16 vCPUs (AMD EPYC).", "phono3py and FourPhonon, phonon Boltzmann transport with three-phonon scattering and randomly sampled four-phonon processes, after a fit of force constants to given forces (10 atoms, 1,089 three-phonon q-points): 5.6 min on 16 vCPUs (AMD EPYC).", "Together these used 15 vCPU-hours."]}}